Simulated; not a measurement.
{"formula": "Sr2PtZn7", "space_group": "P-4m2", "property": "optical response and colour of a metal", "method": {"name": "r²SCAN", "program": "dft", "known_error": "In our tests on 21 metals, its reflectance near 633 nm missed the measured one by 4 percentage points in the median, but by 19 to 28 in copper, TiN and AuAl₂, and in an earlier test by 38 in VN."}, "notes": ["The spectrum is that of independent particles, without local fields or spin–orbit coupling. The free electrons' damping isn't calculated, but taken as 0.1 eV. The transitions between bands are smeared by 0.1 eV, and their lifetimes, which would smooth peaks and dips, are left out.", "A reflectance is a flat surface's at normal incidence, and the colour is that of its mirror reflection in daylight. They and ε are means over polarisations. The film is free-standing and has that mean ε, and the sunlight is AM1.5G. The sphere is far smaller than the wavelength, and a value for a range is a mean over photon energy.", "The lowest plasmon is taken as the first energy at which ε₁ rises through zero with an ε₂ under 2, or under 5 if that zero is sharp. The strongest peak of energy loss can lie far higher. Over 8 eV ε₁ often grazes zero, so the plasmon can be many eV wide, and another zero could have counted. Its energy hasn't been tested against measurement."], "values": {"unscreened_plasma_energy_of_free_electrons_eV": 5.34, "least_unscreened_plasma_energy_over_polarisations_eV": 4.03, "polarisation_of_plasmon_and_onset": "across c", "lowest_plasmon_eV": 10.83, "interband_onset_eV": null, "reflectance_percent": {"450 nm": 60, "550 nm": 72, "633 nm": 75, "650 nm": 76}, "permittivity_at_633_nm": {"ε1": -15, "ε2": 11}, "interband_ε2": {"0.5 eV": 91, "0.75 eV": 58, "1 eV": 38, "1.25 eV": 29, "1.5 eV": 20, "2 eV": 11, "3 eV": 6.2, "5 eV": 4.4}, "plasmonic_quality_−ε1/ε2_at_633_nm": 1.3, "colour_CIELAB": {"L*": 88, "a*": -1, "b*": 10, "C*": 10}, "sunlight_absorbed_by_an_opaque_piece_percent": 26, "daylight_through_a_10_nm_film_percent": 36, "width_of_hyperbolic_range_eV": 0.0, "absorption_of_a_small_sphere_in_water_um2_per_um3": {"400 to 700 nm": 26, "700 to 1350 nm": 3.2}, "mean_interband_ε2_from_800_to_2500_nm": 43}, "structure": {"cell": {"a": 4.298, "c": 10.719}, "sites": [["Sr", "2g", 0, 0.5, 0.2467], ["Pt", "1a", 0, 0, 0], ["Zn", "1b", 0.5, 0.5, 0], ["Zn", "1c", 0.5, 0.5, 0.5], ["Zn", "1d", 0, 0, 0.5], ["Zn", "2g", 0, 0.5, 0.6294], ["Zn", "2g", 0, 0.5, 0.8712]], "relaxed_in": "r²SCAN", "starting_structure": "a calculated one from the Alexandria database"}, "ground_state": {"method": "r²SCAN", "program": "dft", "energy_above_hull_meV_per_atom": 58, "magnetic_order": "none"}, "notes_on_the_results": {"notes": ["The free electrons' plasma energy is 5.34 eV (5.9 across c and 4.0 along c). The plasmon is given for light polarised across c, where the crystal conducts best. With the transitions between bands, the lowest plasmon lies at 10.83 eV, where that polarisation's ε₁ rises through zero and ε₂, with the free electrons' part, is 0.85.", "Up to 8 eV, the mean ε₂ of the transitions between bands has a local peak of 6.4 at 4.0 eV. For light polarised across c, the ε₂ of the transitions between bands is already over 1 at 0.3 eV, the lowest energy that is looked at, so no onset is given. A clear window, in which it stays under 1 just above the plasmon, is looked for only where the plasmon lies under 5 eV.", "At 633 nm, depending on the polarisation, it reflects 78% across c and 70% along c, a contrast of 8 points.", "The absorption of a small sphere of it in water has no strong, clear peak between 0.5 and 5 eV, but rises to 118 μm² per μm³ by 5 eV. The sphere's plasmon needs ε₁ near −3.5 and a small ε₂.", "From 3.61 eV to 4.01 eV, ε₁ is negative for one polarisation and positive for another. But to count as hyperbolic it has to be larger in size than ε₂ in both, and no such range is 0.05 eV wide. Within that stretch it comes nearest at 3.80 eV, where ε is −2.8 + 5.2i across c and 2.0 + 5.8i along c."]}, "run_times": {"this_property": ["r²SCAN single point with independent-particle optics (10 atoms, 294 k-points, 147-point k-mesh for the optics, 138 bands, k·p interpolation between the k-points): 96 s on 4 vCPUs (AMD EPYC)."]}}